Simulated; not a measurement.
{"title": "In(CH₃)₃(g) → In(CH₃)₂* + CH₃*, at two bonded surface atoms (bare In and bare N) on InN(10-10)", "sort": "dissociative adsorption", "process": "epitaxy on InN from the vapour, or its doping, pretreatment or contamination", "equation": "In(CH₃)₃(g) → In(CH₃)₂* + CH₃*", "surface": "InN(10-10): the unreconstructed m-plane. It is clean. The site is two bonded surface atoms (In and N), which are bare. In the equation, * marks a group on the surface.", "molecules": ["trimethylindium"], "series": [{"series": "dissociative adsorption, as the crystal changes (reaction: In(CH₃)₃(g) → In(CH₃)₂* + CH₃*; face: (10-10); cover of the other sites: none; site: two bonded surface atoms)", "what_changes": "the crystal", "here": "InN, at two bonded surface atoms (bare In and bare N)"}, {"series": "dissociative adsorption, as the reaction changes (crystal: InN; face: (10-10); cover of the other sites: none; at two bonded surface atoms (bare In and bare N))", "what_changes": "the reaction", "here": "In(CH₃)₃(g) → In(CH₃)₂* + CH₃*"}, {"series": "dissociative adsorption, as the face changes (reaction: In(CH₃)₃(g) → In(CH₃)₂* + CH₃*; crystal: InN; cover of the other sites: none)", "what_changes": "the face", "here": "(10-10), at two bonded surface atoms (bare In and bare N)"}, {"series": "dissociative adsorption, as the site changes (reaction: In(CH₃)₃(g) → In(CH₃)₂* + CH₃*; crystal: InN; face: (10-10); cover of the other sites: none)", "what_changes": "the site", "here": "at two bonded surface atoms (bare In and bare N)"}], "method": {"slab": "The slab has 6 atomic layers, and was built at the bulk's r²SCAN+rVV10 lattice constants. Its lowest two layers are held, as is the underside's ending of H. The top's reconstruction and cover were chosen, and weren't tested against others. For this record DFT relaxed all but the 48 held atoms of the slab's 112 (In₄₈N₄₈H₁₆), in a periodic cell of 14.15 by 11.41 Å at 90° (1.61 nm²) that is 27.5 Å high.", "dft": "Plane-wave PAW DFT in our DFT code, with a cutoff of 510 eV (around which the plane waves fade out), a 2×2 mesh of k-points shifted from Γ by 0.5 and 0.5 of a step, Gaussian smearing of 0.02 eV and a dipole correction. Each gas is one molecule in a box, at the same cutoff. Structures were converged on r²SCAN+rVV10's own forces, to 0.03 eV/Å unless a doubt says otherwise, by our optimiser, in which a learned potential only chooses the next point. Each energy is then a single point with a search for lower electronic states, magnetic ones included. The values in HSE06-D3(BJ), rev-vdW-DF2 and RPBE are such single points on r²SCAN+rVV10's structures, and not those methods' own minima or saddles. RPBE has no dispersion term, so can put a state that dispersion binds, as it does a large adsorbed molecule, far too high.", "search": "Paths were searched with the potential PET-MAD (PET-MAD-S 1.6, learned from r²SCAN without spin), with D3(BJ) added. From 2 choices of reacting atoms it relaxed 105 poses with the bonds half made, tried to climb from 16 of them to saddles, and drove the bonds from 10 other starts, and found 6 paths, repeats included. The choices were of these sorts: In(CH₃)₂ goes to the In atom and CH₃ to the N atom; In(CH₃)₂ goes to the N atom and CH₃ to the In atom. One of the lowest paths was then tried in DFT. A lower path, or another reaction altogether, may exist. Any barrier between the gas and the path's start wasn't searched for in DFT.", "zero_point_terms": "They are harmonic, from the vibrations of 19 atoms at and around the reacting bonds, with all the others held. Each is for r²SCAN+rVV10's own states, and needn't suit a method whose value is between others."}, "known_errors": ["This sort of step missed our check against measurements. Against 3 measured activation energies of hydrides' and HCl's sticking on Si(001) and Ge(001), with zero-point terms added and the lowest of our mechanisms for each, r²SCAN+rVV10 was off by 0.33 eV on average (98% of their mean size), and too low in each. On the same structures the error was 0.26 eV (77%) in HSE06-D3(BJ), 0.21 eV (62%) in rev-vdW-DF2, 0.19 eV (57%) in RPBE. An apparent activation energy of sticking is only a rough measure of the saddle's energy from the gas.", "In 94 random steps of this kind, a second search with two to four times the tries found a path more than 0.1 eV lower, or one with no barrier, in 6, where barriers averaged 1.0 eV. Six slower ones hadn't ended, and neither search can find a mechanism that wasn't among its routes.", "On our structures, mostly of non-metals, VASP's single points repeated 133 of r²SCAN+rVV10's barriers to 0.008 eV on average (1% of their mean size), and 159 reaction energies to 0.012 eV (1%). A finer k-mesh moved such values by under 0.01 eV on average (under 1%), and by 0.17 eV at most.", "Energies are electronic ones, extrapolated to no smearing, with no zero-point, thermal or entropy terms and no spin–orbit coupling. They hold for this slab and coverage, and the slab's size wasn't varied for this case."], "reacting_bonds": {"site_and_mechanism": "In(CH₃)₂ goes to the N atom and CH₃ to the In atom", "bonds_to_form": ["In113–N6", "C114–In2"], "bonds_to_break": ["In113–C114"]}, "outcome": "No barrier was found along this path. DFT followed it downhill to the reacted state. It starts 0.47 eV below the reactants apart, with the gas's nearest atom 3.4 Å from one of the surface's. The gas can also stay whole, as the adsorbed complex, and the barrier from that is unknown.", "values": [{"quantity": "barrier from the path's start to its end", "definition": "No saddle was found, in r²SCAN+rVV10. The other methods didn't test that.", "eV": {"r²SCAN+rVV10": 0.0}}, {"quantity": "adsorption energy", "definition": "The energy of the adsorbed complex less that of the reactants apart. It's negative where the gas binds, before it reacts. Only places near the reacting sites were searched.", "eV": {"r²SCAN+rVV10": -2.04, "HSE06-D3(BJ)": -2.1, "rev-vdW-DF2": -1.62, "RPBE": -0.45}, "agreement": "The slab's 3 methods with dispersion agree on the sign, and span 0.48 eV, or 24% of r²SCAN+rVV10's value. RPBE, without dispersion, has the same sign as r²SCAN+rVV10.", "zero_point_term_to_add_eV": {"r²SCAN+rVV10": 0.03}}, {"quantity": "reaction energy", "definition": "The energy of the path's end less that of the reactants apart. It's negative where the step releases energy. The product is the minimum in which this path ends, and may not be the lowest.", "eV": {"r²SCAN+rVV10": -2.6, "HSE06-D3(BJ)": -2.74, "rev-vdW-DF2": -2.27, "RPBE": -1.27}, "agreement": "The slab's 3 methods with dispersion agree on the sign, and span 0.47 eV, or 18% of r²SCAN+rVV10's value. RPBE, without dispersion, has the same sign as r²SCAN+rVV10.", "zero_point_term_to_add_eV": {"r²SCAN+rVV10": 0.06}}], "states": {"about": "All of these are r²SCAN+rVV10's, unless a key names another method. An atom's number is its place in the cell, and a bonded neighbour is any atom within about 1.3 times the sum of the covalent radii, which at a saddle can be a mere contact. Energies count from the surface before the step, with any arriving gas far away. A slab's gap and edges are those of the whole thin slab at its k-points, surface states and underside included, so they aren't the material's own. Those points omit Γ, so they can overstate even the slab's gap, and serve only to compare states. Where a molecule has no bound empty level, its LUMO is a state of its box. The dipole is the whole cell's, and is positive where its positive end is on top.", "in_order": [{"state": "the surface before the step", "is": "a minimum", "bonded_neighbours_Å": {"In2": "N6 2.04, N23 2.12, N22 2.12", "N6": "In2 2.04, In27 2.11, In26 2.11"}, "bader_charges_e": {"In2": 1.42, "N6": -1.45}, "gap_eV": {"r²SCAN+rVV10": 1.18, "HSE06-D3(BJ)": 1.79}, "band_edges_from_the_vacuum_eV": {"r²SCAN+rVV10": {"highest_filled": -5.41, "lowest_empty": -4.24}, "HSE06-D3(BJ)": {"highest_filled": -5.73, "lowest_empty": -3.94}}, "dipole_e_Å": 0.52}, {"state": "the arriving gas", "is": "a molecule of InC₃H₉", "lengths_Å": {"In113–C114": 2.17}, "bonded_neighbours_Å": {"In113": "C122 2.17, C118 2.17, C114 2.17", "C114": "H116 1.09, H117 1.09, H115 1.09, In113 2.17"}, "bader_charges_e": {"In113": 1.23, "C114": -0.38}, "homo_lumo_gap_eV": {"r²SCAN+rVV10": 4.76, "HSE06-D3(BJ)": 5.4}}, {"state": "the adsorbed complex", "is": "a minimum off the path, the lowest that was found with the gas whole, which may lie at another site", "energy_eV": -2.04, "lengths_Å": {"In113–C114": 2.18, "In113–N6": 2.26, "In113–In10": 3.51}, "bonded_neighbours_Å": {"N6": "In2 2.08, In27 2.15, In26 2.15, In113 2.26", "In10": "N14 2.05, N30 2.13, N31 2.13, In113 3.51", "In113": "C114 2.18, C118 2.25, C122 2.25, N6 2.26, In10 3.51", "C114": "H115 1.09, H117 1.10, H116 1.10, In113 2.18"}, "bader_charges_e": {"N6": -1.52, "In10": 1.46, "In113": 1.3, "C114": -0.37, "sum over the atoms from the gas": -0.09}, "gap_eV": {"r²SCAN+rVV10": 1.15, "HSE06-D3(BJ)": 1.77}, "dipole_e_Å": 0.49, "other_bonds_since_the_reactants": "In10–In113 formed"}, {"state": "the path's start", "is": "no minimum, but the point from which DFT's free relaxation began, as the potential's search placed it", "energy_eV": -0.47, "lengths_Å": {"In113–N6": 3.69, "C114–In2": 3.88, "In113–C114": 2.19}}, {"state": "the path's end", "is": "a minimum", "energy_eV": -2.6, "lengths_Å": {"In113–N6": 2.12, "C114–In2": 2.18, "In113–C114": 3.6}, "bonded_neighbours_Å": {"In2": "C114 2.18, N23 2.18, N22 2.19, N6 2.20", "N6": "In113 2.12, In26 2.14, In27 2.15, In2 2.20", "In113": "N6 2.12, C122 2.15, C118 2.18", "C114": "H117 1.09, H115 1.09, H116 1.09, In2 2.18"}, "bader_charges_e": {"In2": 1.47, "N6": -1.56, "In113": 1.28, "C114": -0.39, "sum over the atoms from the gas": 0.15}, "gap_eV": {"r²SCAN+rVV10": 1.22, "HSE06-D3(BJ)": 1.84}, "dipole_e_Å": 0.74}]}, "structures": {"about": "Positions in Å of the reacting groups and the atoms that hold them, with the vacuum along +z. The slab is periodic in its plane, so two bonded atoms may be printed a cell apart. The minima and saddles are r²SCAN+rVV10's.", "the path's start": "In2 5.30 2.97 14.61; N6 5.31 5.00 14.94; N22 3.54 2.11 13.80; N23 7.07 2.12 13.80; In26 3.55 5.65 13.93; In27 7.06 5.65 13.92; In113 5.27 4.48 18.59; C114 4.71 2.38 18.41; H115 4.52 2.05 19.44; H116 3.78 2.21 17.85; H117 5.49 1.73 18.01; C118 3.69 5.90 19.04; H119 3.44 5.77 20.10; H120 4.00 6.93 18.89; H121 2.80 5.70 18.46; C122 7.35 4.90 19.04; H123 7.95 4.99 18.12; H124 7.45 5.82 19.61; H125 7.76 4.08 19.63", "the path's end": "In2 5.31 2.81 14.97; N6 5.30 5.01 14.83; N22 3.58 2.16 13.79; N23 7.03 2.16 13.80; In26 3.53 5.64 13.81; In27 7.09 5.63 13.82; In113 5.32 5.75 16.82; C114 5.23 2.16 17.04; H115 6.20 2.28 17.52; H116 4.48 2.71 17.62; H117 4.97 1.10 17.04; C118 3.62 7.06 17.23; H119 3.36 7.01 18.29; H120 3.83 8.10 16.99; H121 2.78 6.69 16.63; C122 7.02 5.25 18.04; H123 7.84 4.96 17.38; H124 7.32 6.10 18.65; H125 6.76 4.42 18.70"}, "run_times": ["relaxations with the learned potential PET-MAD and D3(BJ) (112 atoms): 45 s on 8 vCPUs (AMD EPYC).", "search for the step's paths with the learned potential PET-MAD and D3(BJ) (125 atoms): 2,466 s on 16 vCPUs (Intel Xeon).", "r²SCAN+rVV10 relaxation in our DFT code, with the learned potential PET-MAD choosing the steps, 3 runs (112 to 125 atoms): 90 to 489 s each on 16 vCPUs (AMD EPYC, Intel Xeon).", "r²SCAN+rVV10 single point in our DFT code, with a search for lower electronic states, 5 runs (112 to 125 atoms): 135 to 417 s each on 16 vCPUs (AMD EPYC, Intel Xeon).", "r²SCAN+rVV10 relaxation of a molecule in our DFT code, with the learned potential PET-MAD choosing the steps (13 atoms): 17 s on 8 vCPUs (AMD EPYC).", "r²SCAN+rVV10 single point of a molecule in our DFT code, with a search for lower electronic states (13 atoms): 26 s on 8 vCPUs (AMD EPYC).", "r²SCAN+rVV10 search for saddles and their ends in our DFT code, with the learned potential PET-MAD choosing the steps (125 atoms): 1,230 s on 16 vCPUs (Intel Xeon).", "rev-vdW-DF2 single point of a molecule in our DFT code, with a search for lower electronic states (13 atoms): 21 s on 8 vCPUs (AMD EPYC).", "RPBE single point of a molecule in our DFT code, with a search for lower electronic states (13 atoms): 12 s on 8 vCPUs (AMD EPYC).", "HSE06-D3(BJ) single point of a molecule in our DFT code, with a search for lower electronic states (13 atoms): 28 s on 8 vCPUs (AMD EPYC).", "rev-vdW-DF2 single point in our DFT code, with a search for lower electronic states (112 atoms): 104 s on 16 vCPUs (AMD EPYC).", "RPBE single point in our DFT code, with a search for lower electronic states (112 atoms): 97 s on 16 vCPUs (AMD EPYC).", "HSE06-D3(BJ) single point in our DFT code, with a search for lower electronic states (112 atoms): 27 s on one H100.", "rev-vdW-DF2 single points on 2 structures in our DFT code, with a search for lower electronic states (125 atoms): 1,233 s on 16 vCPUs (Intel Xeon).", "RPBE single points on 2 structures in our DFT code, with a search for lower electronic states (125 atoms): 342 s on 16 vCPUs (AMD EPYC).", "HSE06-D3(BJ) single points on 2 structures in our DFT code, with a search for lower electronic states (125 atoms): 69 s on one H100.", "r²SCAN+rVV10 force constants by finite differences in our DFT code, 3 runs (112 to 125 atoms): 878 to 4,222 s each on 16 vCPUs (AMD EPYC, Intel Xeon).", "r²SCAN+rVV10 force constants by finite differences in our DFT code (13 atoms): 400 s on 8 vCPUs (AMD EPYC)."]}